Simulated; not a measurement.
{"formula": "Co2SiO4", "space_group": "Pnma", "property": "relaxed structure and ground state", "method": {"name": "vdW-DF-cx", "program": "VASP 6.6.1", "in_general": "The crystal is relaxed with density functional theory in VASP, a plane-wave PAW code, using vdW-DF-cx, a nonlocal van der Waals functional, with spin. DFT starts from a learned potential's guess (PET-MAD or PET-OMat) where that lies near the starting structure, and from the starting structure too where the guess goes far. A few collinear magnetic orders are tried wherever a moment survives, and the relaxation keeps the starting symmetry unless such an order lowers it. All this is at 0 K, for perfectly ordered crystals, without zero-point energy, spin–orbit coupling or a Hubbard U. VASP gives the energies, forces and stresses, and our own optimiser moves the atoms and the cell, with the stress corrected for the finite cutoff.", "caveats": ["This functional's exchange is a GGA's, which makes a magnetic insulator's gap far too narrow, or closes it. In our test rev-vdW-DF2 gave NiCl₂ 1.0 eV, where HSE06 gave 4.2.", "The ground state's runs didn't search the filling of the open d or f shell, so a state of lower energy, perhaps with a gap, may have been missed."]}, "notes": ["This functional's exchange is a GGA's, which makes a magnetic insulator's gap far too narrow, or closes it. In our test rev-vdW-DF2 gave NiCl₂ 1.0 eV, where HSE06 gave 4.2."], "values": {"volume_Å3_per_atom": 10.1, "density_g_per_cm3": 4.93, "formation_energy_eV_per_atom": -1.564, "band_gap_eV": 0.0, "magnetic_order": "antiferromagnetic", "net_spin_moment_μB_per_formula_unit": 0.0, "largest_atomic_spin_moment_μB": 2.42}, "structure": {"cell": {"a": 9.952, "b": 5.86, "c": 4.85}, "sites": [["Co", "4a", 0, 0, 0], ["Co", "4c", 0.2326, 0.25, 0.493], ["Si", "4c", 0.4075, 0.25, 0.9265], ["O", "4c", 0.0611, 0.25, 0.7133], ["O", "4c", 0.4087, 0.25, 0.2638], ["O", "8d", 0.1639, 0.526, 0.2779]], "relaxed_in": "vdW-DF-cx", "starting_structure": "a measured one from the Crystallography Open Database", "before_relaxation": {"space_group": "Pnma", "cell": {"a": 10.3, "b": 6.003, "c": 4.782}, "sites": [["Co", "4a", 0, 0, 0], ["Co", "4c", 0.2235, 0.25, 0.4914], ["Si", "4c", 0.4051, 0.25, 0.9282], ["O", "4c", 0.0513, 0.25, 0.7156], ["O", "4c", 0.408, 0.25, 0.2671], ["O", "8d", 0.1642, 0.5336, 0.2817]]}}, "measured": ["Measured at 300 K: a = 10.300 Å, b = 6.003 Å and c = 4.782 Å (Sazonov et al., Acta Crystallographica B, 2008; COD 2104226). The relaxed volume is 4.3% smaller. In the measured cell, the relaxed fractional coordinates put every atom within 0.11 Å of its measured place."], "notes_on_the_results": {"notes": ["Relaxed Co₂SiO₄: space group Pnma, 28 atoms in the primitive cell, 10.10 Å³ per atom, 4.93 g/cm³", "Neighbours: Co1 has 6 O (2 at 2.07, 2 at 2.11 and 2 at 2.12 Å) [CoO₆ octahedron, angles 76 to 104°]. Co2 has 6 O at 2.01 to 2.17 Å [CoO₆ octahedron, angles 75 to 105°]. Si has 4 O (1 at 1.64, 2 at 1.66 and 1 at 1.67 Å) [SiO₄ tetrahedron, angles 102 to 116°]. O1 has 1 Si at 1.67 Å and 3 Co (1 at 2.01 and 2 at 2.11 Å). O2 has 1 Si at 1.64 Å and 3 Co (2 at 2.07 and 1 at 2.08 Å). O3 has 1 Si at 1.66 Å and 3 Co (1 at 2.04, 1 at 2.12 and 1 at 2.17 Å). The shortest Co–Si distance is 2.70 Å, Co–Co 2.93 Å and Si–Si 3.53 Å.", "Formation energy: −1.564 eV per atom, from ferromagnetic hcp Co (space group P6_3/mmc), Si (space group Fd-3m) and O₂ molecules.", "Magnetism: antiferromagnetic, with no net moment. Spins are parallel out to 3.04 Å, and opposed in all of the Co1–Co2 pairs at 3.64 Å and in all at 3.68 Å. The spins form alternating (001) layers, 2.4 Å apart. The moments within atomic spheres, whose radii are about 0.4 of each atom's shortest bond and so grow with it, are Co1 ±2.35, Co2 ±2.42, O1 ±0.03, O2 ±0.14, O3 ±0.04 μB.", "This is the lowest state found from 31 collinear starts. On the structure relaxed from parallel spins, rougher runs with fewer k-points give the states these energies in meV per Co, by the share of pairs that are opposed: this order (none of Co1–Co1 at 2.92 Å, none of Co1–Co2 at 3.02 Å, all at 3.67 Å and all of Co2–Co2 at 3.82 Å), −22; parallel, 0; none of Co1–Co1 at 2.92 Å, 1/4 of Co1–Co2 at 3.02 Å, 3/4 at 3.67 Å and half of Co2–Co2 at 3.82 Å, +0.8; all of Co1–Co1 at 2.92 Å, half of Co1–Co2 at 3.02 Å, half at 3.67 Å and all of Co2–Co2 at 3.82 Å, +41. With each relaxed and with the full k-points, this state lies 27 meV per Co below parallel spins. The list leaves out further states, from +9.3 up.", "Band gap (vdW-DF-cx): none, so it is a metal. The density of states at the Fermi level, averaged over about 0.1 eV, is 0.69 per eV per atom."]}, "run_times": {"this_calculation": ["The learned potential PET-OMat, first guess at the structure, which DFT may not use (28 atoms): 12 s on 4 vCPUs (Intel Xeon).", "VASP, vdW-DF-cx single point, 35 runs: from 93 s (28 atoms, 48 k-points, light settings) to 18 min (56 atoms, 24 k-points, spin-polarised, light settings) on 32 vCPUs, summing to 4.8 h.", "The learned potential PET-OMat, finite-difference Hessian to precondition DFT's relaxation, 5 runs (28 atoms): 9 to 11 s each on 4 vCPUs (Intel Xeon), summing to 51 s.", "VASP, vdW-DF-cx relaxation, 5 runs (28 atoms, spin-polarised): from 25 min (90 k-points, 4 steps) to 2.4 h (90 k-points, 8 steps) on 32 vCPUs, summing to 5.9 h.", "VASP, vdW-DF-cx single point with band energies (28 atoms, 180 k-points, bands at 149 k-points, spin-polarised): 38 min on 32 vCPUs (Intel Xeon).", "Together these used 364 vCPU-hours."]}}